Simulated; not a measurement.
{"step": "AlI* + H* → Al* + HI*", "face": "η₂-CuAl(001)", "about": "Part of a network of reactions for the thermal atomic layer deposition of CuAl on itself. The slab was cut from the crystal at rev-vdW-DF2's lattice (a = 12.064, b = 4.085, c = 6.914 Å), and is 11.3 Å thick, with its lowest 70% of atoms held and Al and Cu outermost. That cell is monoclinic, with β = 124.9°. In rev-vdW-DF2 it had the lowest surface energy of 43 endings of 6 low-index faces that aren't polar, each in its smallest cell, at chemical potentials midway between those of the film's equilibria with its two neighbouring solids. In rev-vdW-DF2's tests of this slab with Cl, CO and an adatom, a finer k-mesh than the energies' moved an energy of adsorption by up to 0.02 eV (1.6%), a wider cell (where the site was the same) by 0.01 eV (1.1%), and more held layers by 0.05 eV (3.6%), where the percentages are of those energies' mean size. The film is taken to be this form of the crystal, though it may grow in another, or be amorphous.", "method": "Plane-wave PAW DFT in our DFT code. rev-vdW-DF2 made the structures and vibrations, from starts that learned potentials proposed, and r²SCAN+rVV10, optB88-vdW and RPBE are single points on those structures. optB88-vdW is close kin to rev-vdW-DF2, so their agreement shows little, and RPBE has no dispersion, so it binds large fragments too weakly. A star marks what is adsorbed. Each fragment is alone in its cell on a clean face, where a film that grows is crowded and rough. Energies are electronic, with no zero-point energy unless they say so. The slab is Al60Cu55, with its lowest 80 atoms held, in a cell of 1.23 nm² by 30 Å, with a dipole correction. Its k-mesh is 2×2 shifted for structures and 3×3 shifted for energies, which are extrapolated from a Gaussian smearing of 0.2 eV. Each energy had a search for lower electronic states. rev-vdW-DF2's also tested for a magnet, and the other methods have spin only where it found one. Wavenumbers are with the slab held still, so by the reduced mass the stretch of a bond to one of its atoms is too low, by up to about half where that atom is much the lighter. Reactants and products are each at their lowest found, and apart, from runs that aren't among those timed here. Atoms count as bonded within 1.22 times the sum of their covalent radii plus 0.1 Å, and hollows of different stacking aren't told apart.", "search": "The learned potential PET-MAD began 36 scans and 80 guesses with the bonds half made, and refined the lowest, which it also tried at 24 other places. Another learned potential climbed from 32 copies of the lowest tops. DFT tried 2 of the lowest paths, and a lower one may exist. Moves between sites and conformers are taken to be faster than the step. One calculator jumped between all these structures, which is the likely cause of any warning on its trajectory's energy.", "known_errors": ["Against 15 barriers of small molecules on Ru, Rh, Ir and NiAl, derived from measurements (three are those of functionals that match molecular beams, one of them RPBE), the mean absolute error was 0.41 eV (46% of the mean size) in rev-vdW-DF2, 0.50 (55%) in r²SCAN+rVV10, 0.35 (39%) in optB88-vdW and 0.16 (18%) in RPBE. On average rev-vdW-DF2 put the 7 from the gas 0.56 eV (77%) too low, the 5 splittings on the surface 0.29 eV (31%) too low and the 3 recombinations 0.28 eV (22%) too high. In rev-vdW-DF2, 29 differences between them of over 0.2 eV (0.87 on average) were 58% off, and 86% had the right sign. So rev-vdW-DF2 missed our pass mark (0.2 eV and 25%, with differences under 50% off and 85% right in sign). RPBE met it. Trends between faces are barely tested. No measured case had a halogen, a precursor or a large ligand, or was on Mo or a silicide.", "In all 26 whole reactions that were checked against tabulated enthalpies (of metal halides, carbonyls and RuO₄), all four methods put the way from the gaseous precursor to the film too far uphill, by a mean 1.6 to 1.9 eV a molecule (47% to 57% of the mean size). Their spread doesn't show this error, and how it's shared among the steps is unknown.", "A random 162 steps were searched again on PET-MAD alone, about three times as hard and from another seed. In rev-vdW-DF2 its top was over 0.1 eV lower (about 14% of a typical barrier) in 24, and that much higher in 11. Only 10 of the lower ones were converged saddles that lead to the products, and those were at most 0.5 eV lower.", "As a test of the program alone, VASP made r²SCAN+rVV10 single points on the same structures for 1099 steps of smaller fragments without spin. Its barriers differed from our DFT code's by a mean 0.004 eV (0.6% of their mean size), and by at most 0.03."], "outcome": "On the lowest proposed path DFT couldn't converge this step's saddle, so the barrier is only an estimate, which may be too high or too low. The top is no stationary point: DFT relaxed it with its reacting coordinates held where PET-MAD's path was highest, and with springs on any other bond within the adsorbate that was about to part. ", "reaction_energy_eV": {"rev-vdW-DF2": 1.59, "r²SCAN+rVV10": 1.7, "optB88-vdW": 1.66, "RPBE": 1.55, "range": "0.15 eV, 9% of their mean size (0.11 eV without RPBE)", "signs": "agree"}, "in_rev-vdW-DF2": {"apart": {"AlI*": "Al to 3 Al and 2 Cu; I to 1 Al", "H*": "H to 1 Al", "Al*": "Al to 3 Al and 2 Cu", "HI*": "I to 1 Al"}, "at_the_top": {"bonds_to_the_slab_Å": {"Al1–Al(s)": [2.6, 2.61, 2.63], "Al1–Cu(s)": [2.68, 2.83]}, "own_bonds_Å": {"I2–H3": 1.62}, "bader_charge_e": 0.19, "bader_charges_e": {"Al1": 0.26, "I2": -0.01, "H3": -0.06}, "work_function_eV": {"clean": 4.09, "with_it": 4.22}, "d_band_centre_of_the_bonded_atoms_when_clean_eV": -3.59, "largest_move_of_a_slab_atom_Å": 0.41, "wavenumbers_cm-1": "367i 336i 16 22 29 192 207 216 2060", "structure_Å": "Al1 0.00 0.00 1.50; I2 4.39 -0.15 3.17; H3 3.86 1.04 2.21; Cu(s) -0.02 -0.08 -1.33; Al(s) 1.19 1.95 0.19; Cu(s) -1.10 -1.92 -0.01; Al(s) -2.19 0.37 0.16; Al(s) 1.43 -1.75 0.18"}}, "run_times": ["a search for a fragment's poses with the learned potential PET-MAD (117 atoms): 221 s on 16 vCPUs (Intel Xeon).", "a search for a step's saddles with the learned potential PET-MAD (118 atoms): 4,667 s on 16 vCPUs (AMD EPYC).", "rev-vdW-DF2 search for a saddle and its ends in our DFT code, with the learned potential PET-MAD choosing the steps, 2 runs (118 atoms): 1,172 to 2,248 s each on 16 vCPUs (AMD EPYC, Intel Xeon).", "rev-vdW-DF2 relaxation of a slab in our DFT code (115 atoms): 109 s on 16 vCPUs (Intel Xeon).", "rev-vdW-DF2 single point on a slab in our DFT code, with a search for lower electronic states, 3 runs (115 to 118 atoms): 36 to 521 s each on 16 vCPUs (AMD EPYC).", "r²SCAN+rVV10 single point on a slab in our DFT code, with a search for lower electronic states, 2 runs (115 to 118 atoms): 175 to 228 s each on 16 vCPUs (AMD EPYC).", "optB88-vdW single point on a slab in our DFT code, with a search for lower electronic states, 2 runs (115 to 118 atoms): 98 to 135 s each on 16 vCPUs (Intel Xeon).", "RPBE single point on a slab in our DFT code, with a search for lower electronic states, 2 runs (115 to 118 atoms): 85 to 137 s each on 16 vCPUs (AMD EPYC, Intel Xeon).", "searches for saddles and their ends with a learned potential, and not DFT (118 atoms): 23 s on one shared H100.", "rev-vdW-DF2 force constants of an adsorbate by finite differences in our DFT code (118 atoms): 678 s on 16 vCPUs (Intel Xeon)."]}